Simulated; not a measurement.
{"formula": "Sr4O(SeO3)Se2", "space_group": "Pm", "property": "point defect", "of": {"defect": "Cl on O's site", "site": ["O", "1b", 0.6701, 0.5, 0.332]}, "method": {"name": "r²SCAN supercell at one k-point, searched from several starting structures in PBEsol, corrected for its size, and set against HSE06's band edges", "program": "VASP 6.6.1, with our DFT code for the band edges and the permittivity, and pydefect 0.10.1 for the correction"}, "notes": ["The remaining notes are on the crystal's structure and ground state.", "The gap in r²SCAN is typically 20 to 30% too narrow, by our tests."], "caution": "Some of these results are doubtful; see the notes after them.", "structure": {"cell": {"a": 4.202, "b": 9.215, "c": 6.625, "beta": 108.35}, "sites": [["Sr", "1a", 0, 0, 0], ["Sr", "1b", 0.0506, 0.5, 0.0975], ["Sr", "2c", 0.7482, 0.2758, 0.4988], ["O", "1a", 0.8819, 0, 0.5886], ["O", "1b", 0.6701, 0.5, 0.332], ["O", "2c", 0.1809, 0.1422, 0.3557], ["Se", "1a", 0.2561, 0, 0.5379], ["Se", "2c", 0.4516, 0.2586, 0.8931]], "relaxed_in": "r²SCAN", "starting_structure": "a calculated one from the Alexandria database"}, "values": {"host_band_gap_eV": 3.35, "stable_charges": null, "transition_levels": [{"charges": "+1/0", "above_valence_band_eV": null, "below_conduction_band_eV": null}, {"charges": "0/-1", "above_valence_band_eV": null, "below_conduction_band_eV": null}], "formation_energy_with_fermi_level_at_valence_band_top_eV": {"+1": -0.14, "0": null, "-1": 4.13}, "formation_energy_with_fermi_level_in_mid_gap_eV": null, "growth_for_these_energies": {"favours_the_defect": "most", "chemical_potentials_from_elements_at_0_K_eV": {"Cl": -2.39, "O": -1.84}, "in_equilibrium_with": ["the phases into which the crystal would decompose, in its place", "solid SrO from the Materials Project", "solid SrSe from the Materials Project", "solid SrSeO₃ from the Materials Project", "solid Sr₃(SeO₃)₂Cl₂ from the Materials Project"]}, "unpaired_electrons": {"+1": 0, "0": 1, "-1": 0}}, "ground_state": {"method": "r²SCAN", "program": "our DFT code", "energy_above_hull_meV_per_atom": 116, "magnetic_order": "none"}, "notes_on_the_results": {"notes": ["Charges from +1 to −1 were calculated, in a supercell of 55 atoms whose images lie 11.3 Å apart. There, at one mean-value k-point, away from Γ, VASP relaxed eleven defect structures with PBEsol, and then, with r²SCAN, the best at each charge that the defect held. A relaxation stops, often at its first step in the second functional, once it is predicted to gain under 4 meV more in the first or 8 meV in the second, and that gain is counted. One that runs out of steps may have up to 50 meV left. The size correction (after Kumagai and Oba) uses a static permittivity of 11.5 to 14.8 by axis. Of three sites it is on the one that is lowest at a charge of +1, by 0.97 and 2.85 eV in PBEsol. Its other charges were started only there, and on another site its levels may differ.", "Aligned by the mean electrostatic potential, HSE06's valence-band top lies 0.34 eV below r²SCAN's, and its conduction-band bottom 0.14 eV above r²SCAN's, whose gap is 2.87 eV with the supercell's settings. Unless it is said below, a deep level stays put while those edges move, so its depth changes by that edge's shift.", "The charges' crossing (+1/−1) lies 2.13 eV above the valence-band top.", "At a charge of +1, it has 4 Sr at 2.71 to 2.99 Å, where O had 4 Sr at 2.32 to 2.58 Å. At a charge of −1, it has 4 Sr at 2.69 to 3.05 Å, where O had 4 Sr at 2.32 to 2.58 Å, and 2 O atoms have moved 0.7 to 0.9 Å off their sites. At a charge of 0 the defect has the localised electron. It is shared by two Se, which close from 3.17 to 3.02 Å and hold 36% and 22% of its orbital. A bond breaks between one O and one Se, which part from 1.75 to 2.93 Å.", "These energies put the crystal 116 meV per atom above its competing phases of other formulas, so it is taken as level with them, which narrows the chemical potentials' range or fixes them.", "The following capture's numbers are only for information, and aren't settled, since the energy of one of its two charges isn't. At a charge of 0 the defect can capture a hole from the valence-band top, which frees 1.90 eV. The atoms then move, by 10.5 amu^½ Å in mass-weighted distance, and give 1.96 eV to phonons, which is more than that, so it gives off no light. Of that relaxation, 0.26 eV is the correction for the cell's size, mostly for the ions' polarisation beyond it. The motion and its forces are only those within the cell. By the forces that set off that motion, the phonons' mean energy is 16 meV, and so the Huang–Rhys factor is 122. The two states' parabolas cross 0.00 eV up, which is the classical barrier to capture without light. Any error in HSE06's gap passes into these energies.", "At a charge of 0 the electron is loosely trapped. In our tests such ones came out up to 1.1 eV deeper than in HSE06, so that charge's energy and levels aren't settled. That charge may be the lowest in mid-gap, so the energy there isn't settled.", "These numbers aren't settled, and are only for information. The charges that came out stable are +1, 0 and −1. With the Fermi level at the valence-band top, the formation energy came out at 1.76 eV at a charge of 0. A localised carrier's energy is from an orbital of the distorted cell without it, and moves with its band edge from r²SCAN to HSE06. Counted from the valence-band top, the runs put the level (+1/0) at 1.90 eV and the level (0/−1) at 2.37 eV. In mid-gap the formation energy came out at 1.54 eV.", "Cl₂ and O₂ are taken as no richer than at 1000 K and 1 bar, and all else is at 0 K. With the Fermi level less than 0.14 eV above the valence-band top its energy is below zero, so it would form until it had pushed the Fermi level back. No growth is in equilibrium with so unstable a crystal. Its own atoms' chemical potentials are on average 0.12 eV higher than those that are used, and one element's may be many times that, which would shift the formation energies, but not the levels.", "Only the nearest neighbours are listed, so longer bonds may be left out. HSE06 often makes so wide a gap too narrow, by a few tenths of an eV or, in the widest, by over 2 eV, so levels may lie further from one edge or both than is given, and one just inside the true gap may be missed. The edges' error also passes into the formation energies of charged states, and of those with a shallow or localised carrier."], "on_the_method": {"known_error": "Twenty donors' levels were 0.15 eV from measured ones on average, but the seven deeper than 0.1 eV were 0.4 off and the worst 1.4; formation energies were 0.5 eV off for Schottky and Frenkel pairs, nearly all in halides, and a like calculation of neutral oxygen vacancies was 0.8 eV off."}}, "run_times": {"this_property": ["Our DFT code, r²SCAN single point (11 atoms, 40 k-points): 14 s on 4 vCPUs (AMD EPYC).", "Our DFT code, HSE06 single point with band energies (11 atoms, 40 k-points, bands at 4 k-points): 97 s on 16 vCPUs (AMD EPYC).", "Our DFT code, r²SCAN single point with band energies (11 atoms, 90 k-points, bands at 4 k-points): 19 s on 4 vCPUs (AMD EPYC).", "Our DFT code, r²SCAN DFPT Γ-point phonons, permittivity and Born charges with their ground state (11 atoms, 60 k-points, further k-points of its own for the field's response): 40 s on 16 vCPUs (AMD EPYC).", "pydefect, finite-size charge corrections, 20 runs: 2 to 3 s each on 4 vCPUs (AMD EPYC), summing to 42 s.", "Its runs, timed or not, include those on the perfect crystal, and any on an element, but not those behind its hull of competing phases."]}}